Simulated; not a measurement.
{"formula": "Ag3In2GaSe6", "space_group": "C2", "property": "refractive index and optical absorption", "method": {"name": "r²SCAN+rVV10 by independent particles, moved to HSE06's gap, without excitons, local fields, phonons or spin–orbit coupling", "program": "dft", "known_error": "In our tests on 54 crystals with direct gaps over 1.2 eV, it missed the refractive index measured below the gap by 3% on average, while Abbe numbers were about a quarter too high, and absorption near the edge was often only half the measured."}, "notes": ["The onsets share the error of HSE06's gap. In our tests on 80 compounds of Cu or Ag, HSE06 missed the measured gap by 0.35 eV on average, and was usually too narrow.", "The remaining notes are on the crystal's structure and ground state.", "r²SCAN+rVV10 puts Cu's and Ag's filled d levels too high, so such a compound's gap is typically 0.6 to 1.1 eV too narrow, and can close."], "caution": "Some of these results are doubtful; see the notes after them.", "structure": {"cell": {"a": 8.586, "b": 11.496, "c": 13.589, "beta": 108.41}, "sites": [["Ag", "2a", 0, 0, 0], ["Ag", "2b", 0, 0.2489, 0.5], ["Ag", "4c", 0.1601, 0.4937, 0.3293], ["Ag", "4c", 0.1684, 0.7439, 0.8438], ["In", "2a", 0, 0.4964, 0], ["In", "2b", 0, 0.7429, 0.5], ["In", "4c", 0.1592, 0.9952, 0.3285], ["Ga", "4c", 0.1662, 0.2471, 0.8321], ["Se", "4c", 0.0678, 0.1306, 0.1672], ["Se", "4c", 0.0849, 0.8653, 0.6687], ["Se", "4c", 0.0949, 0.3652, 0.677], ["Se", "4c", 0.1, 0.6273, 0.1642], ["Se", "4c", 0.2417, 0.3685, 0.9851], ["Se", "4c", 0.2496, 0.6159, 0.5017]], "relaxed_in": "r²SCAN+rVV10", "starting_structure": "a guess, made by putting other elements into another crystal's structure, and relaxing or resizing it with learned potentials"}, "values": {"refractive_index_at_long_wavelengths": 2.73, "electronic_permittivity": 7.46, "refractive_index_at_589_nm": 2.93, "refractive_index_at_589_nm_by_polarisation": {"along b": 2.85, "at 5° from a": 2.96, "nearly perpendicular to the ab plane": 2.97}, "birefringence_at_long_wavelengths": 0.019, "birefringence_at_589_nm": 0.118, "abbe_number": null, "onset_of_direct_absorption_at_1_per_μm_eV": 1.19, "onset_above_band_gap_eV": 0.11, "onset_of_direct_absorption_at_10_per_μm_eV": 2.44, "direct_absorption_at_589_nm_per_μm": 7.4, "efficiency_of_an_ideal_solar_cell_0.5_μm_thick_by_direct_absorption_percent": 29.5}, "ground_state": {"method": "r²SCAN+rVV10", "program": "dft", "energy_above_hull_meV_per_atom": 2, "magnetic_order": "none"}, "notes_on_the_results": {"notes": ["Every transition is moved up by 0.57 eV, which makes the least direct gap 1.09 eV, as in HSE06. That is also its band gap.", "The transition across r²SCAN+rVV10's least direct gap, at Γ, is allowed: its Kane energy 2|p|²/m is 2.40 eV, as a mean over polarisations.", "Some polarisation reaches 1 per μm at 1.10 eV, and at 1.30 eV all of them do, a spread of 0.20 eV. The first polarisation lies along b and the last perpendicular to the ab plane, 90° apart.", "Up to 8 eV, the mean ε₂, smoothed, has peaks of 6.2 at 3.2 eV, 5.6 at 3.9 eV, 8.1 at 5.6 eV and 8.6 at 7.0 eV.", "Light of 589 nm lies above the direct gap, so the index there is the real part of a complex one, which we haven't tested and which can change fast with the wavelength. The mean index rises by 0.1003 from 656 to 486 nm, for an Abbe number of 19.2, which doesn't count, since the crystal absorbs at or near those wavelengths.", "Sunlight (AM1.5G) offers 44.5 mA/cm² above the band gap of 1.09 eV, of which a film 500 nm thick on a mirror, with no reflection at its front, absorbs 40.5. With only the radiative loss of a perfect absorber with that gap, a film's efficiency would be 29.5%. That is as uncertain as the absorption near the edge.", "The shift exceeds the gap that it corrects, so the strength of the absorption near the edge is uncertain."]}, "run_times": {"this_property": ["HSE06 single point with band energies (24 atoms, 30 k-points, bands at 3 k-points): 2.0 min on 32 vCPUs (AMD EPYC).", "r²SCAN+rVV10 single point with independent-particle optics, 2 runs (24 atoms, 48 k-points): 61 s (1 k-point for the optics, 37 empty bands) and 38 min (114 empty bands) on 16 vCPUs (AMD EPYC).", "Together these used 11 vCPU-hours."]}}